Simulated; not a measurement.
{"formula": "FrLiHgPo2", "space_group": "Cmme", "property": "Bader charges", "method": {"name": "r²SCAN+rVV10, with Bader's analysis of the density", "program": "our DFT code", "known_error": "In our tests on over 100 crystals, our DFT code's and VASP's mean charges of an element differed by 0.01 e in the median, and by about 0.3 e at most, in perchlorates, where our DFT code's match a calculation with all the electrons."}, "notes": ["A Bader charge is not an oxidation state: in a salt it's usually smaller, and in an alloy it also counts how the atoms share the space.", "Our own script averages the atoms' charges, and gives any maximum of the density on a bond between two like atoms of a non-metal or metalloid to those atoms.", "The values leave out spin–orbit coupling.", "The remaining notes are on the crystal's structure and ground state.", "Nearly all the compounds of Fr and Po from which the hull is built are copies of like elements' compounds, so a missing competing phase is likelier than usual.", "The ground state's two gaps alone don't show whether spin–orbit coupling has inverted the bands.", "Without spin–orbit coupling, the gap in r²SCAN+rVV10 of a compound of Pb, Bi or Po can be far wider than the real one, as it is in PbTe and Bi₂Te₃.", "With spin–orbit coupling a gap in r²SCAN+rVV10 is usually too narrow, unless the bands are inverted, so it needn't be nearer the real one than the gap without."], "structure": {"cell": {"a": 6.817, "b": 16.072, "c": 7.039}, "sites": [["Fr", "4g", 0, 0.25, 0.2841], ["Li", "4a", 0.25, 0, 0], ["Hg", "4d", 0, 0, 0.5], ["Po", "8m", 0, 0.1149, 0.7841]], "relaxed_in": "r²SCAN+rVV10", "starting_structure": "a guess, made by putting other elements into another crystal's structure, with its cell estimated from like compounds, by learned potentials and a fit to DFT's volumes"}, "values": {"mean_charges_e": {"Fr": 0.76, "Li": 0.88, "Hg": 0.01, "Po": -0.82}, "mean_basin_volumes_Å3": {"Fr": 45.3, "Li": 4.4, "Hg": 32.5, "Po": 55.4}}, "ground_state": {"method": "r²SCAN+rVV10", "program": "our DFT code", "energy_above_hull_meV_per_atom": 0, "magnetic_order": "none"}, "run_times": {"this_property": ["Our DFT code, r²SCAN+rVV10 single point with Bader charges (10 atoms, 120 k-points): 71 s on 4 vCPUs (Intel Xeon)."]}}